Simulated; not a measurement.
{"formula": "PtAg3Au4", "space_group": "I4/mmm", "property": "plasma frequency and Fermi velocity", "method": {"name": "r²SCAN", "program": "The DFT code and BoltzTraP2 26.3.1", "known_error": "In our tests on 28 metals, its plasma frequencies missed the measured ones by 13% in the median and were mostly too high, most of all in the magnets Fe and FeSn, at 1.7 and 2.6 times the measured."}, "notes": ["BoltzTraP2 interpolated the bands from 918 irreducible k-points. The sums over the Fermi surface are at 300 K, without spin–orbit coupling. The plasma frequency is Drude's, unscreened. All electrons are taken to have one mean free path λ, which isn't calculated. Correlations that make electrons heavier are left out."], "structure": {"cell": {"a": 4.126, "c": 16.054}, "sites": [["Pt", "2a", 0, 0, 0], ["Ag", "2b", 0, 0, 0.5], ["Ag", "4e", 0, 0, 0.2493], ["Au", "8g", 0, 0.5, 0.1232]], "relaxed_in": "r²SCAN", "starting_structure": "a calculated one from the Alexandria database"}, "values": {"plasma_frequency_eV": 6.76, "rms_fermi_velocity_1e5_m_per_s": 10.3, "resistivity_times_mean_free_path_1e-16_ohm_m2": 11.5, "lowest_plasma_frequency_eV": 6.71, "highest_plasma_frequency_eV": 6.87, "resistivity_times_mean_free_path_along_best_axis_1e-16_ohm_m2": 11.2, "resistivity_times_mean_free_path_along_worst_axis_1e-16_ohm_m2": 11.7}, "ground_state": {"method": "r²SCAN", "program": "dft", "energy_above_hull_meV_per_atom": 18, "magnetic_order": "none"}, "notes_on_the_results": {"notes": ["The plasma frequency is 6.71 eV in the ab plane and 6.87 along c, with a root mean square of 6.76. On their own k-mesh, these sums have 0.28 states per eV and atom at the Fermi level.", "The resistivity times λ is 11.7 × 10⁻¹⁶ Ω m² in the ab plane and 11.2 along c, with a harmonic mean of 11.5."]}, "run_times": {"this_property": ["r²SCAN single point with band energies, 2 runs (8 atoms, 400 k-points): 21 s (bands at 60 k-points) and 22 s (bands at 157 k-points) on 4 vCPUs (AMD EPYC).", "r²SCAN single point with band energies, 5 runs (8 atoms, 400 k-points): from 14 s (bands at 351 k-points) to 18 s (bands at 918 k-points) on 16 vCPUs (AMD EPYC), summing to 79 s.", "BoltzTraP2, band interpolation and Boltzmann transport, 4 runs (8 atoms, 6 bands): from 12 s (157 irreducible k-points) to 21 s (918 irreducible k-points) on 4 vCPUs (Intel Xeon), summing to 64 s.", "Together these used 28 vCPU-minutes."]}}